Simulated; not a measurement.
{"property": "core-level binding energies and their shifts (XPS)", "surface": "bare β-Ga₂O₃(010)", "species": "ZnEt2 (diethylzinc), after a reaction on the surface. It is split into C2H5Zn (bonded to the surface's Ga and O) and C2H5 (bonded to the surface's Ga). Within the adsorbate 1 Zn–C bond opened. Within the slab 1 Ga–O bond opened.", "structure_from": "r²SCAN+rVV10 in our DFT code relaxed it, after a search with a learned potential. That search was for the whole adsorbate and met this product on the way, so other products may lie lower, and the barrier to it wasn't calculated. In that functional it lies at -3.35 eV from the clean slab and the free adsorbate.", "series": ["Core levels of the products of the adsorption of compounds of Zn on bare β-Ga₂O₃(010), changing the ligands", "Core levels of the products of the adsorption of ZnEt2 on bare oxides, changing the oxide", "Core levels of the products of the adsorption of ZnEt2 on β-Ga₂O₃(010), changing how the surface is ended"], "slab": "The slab was cut from the bulk crystal, with 6 planes, of which the lowest 2 are held. Its back is bare and relaxed. Here its cell has 48 Ga, 72 O, Zn, 4 C and 10 H in all, on 1.37 nm², which makes 0.73 of the added species per nm². The clean face is metastable, as a rearranged form of a slab of 120 atoms lies about 1.2 eV lower in r²SCAN+rVV10.", "definition": "A binding energy is the energy that takes one electron out of that atom's core shell, with the other electrons relaxed and the nuclei held, as in the main line of an X-ray photoelectron spectrum (XPS). It counts from the clean face's vacuum level, with the substrate's own lines held where they are on the clean face, as spectra are aligned in practice. A measured spectrum counts from the sample's Fermi level, and so lies several eV lower, so it's the distances between the lines here, the substrate's included, that compare with one. A shift is this line less the other, so that a positive one is a higher binding energy. Its initial-state part is the change in the depth of the shell's Kohn–Sham level without a hole, and its final-state part is the rest, which is negative where the hole is better screened. Satellites, multiplets and vibrations are left out.", "method": "Plane-wave PAW DFT in VASP 6.6.1, in r²SCAN, HSE06 and PBEsol, all on that one structure, with a cutoff of 450 eV, real-space projectors, Gaussian smearing of 0.05 eV, the Γ point, and the Coulomb kernel cut off across the vacuum. The PAW files are Ga_d, O, Zn, C and H. Each energy is the difference of two self-consistent total energies, with and without the hole (ΔSCF). The hole is spherical and has no spin, and the rest of the core is frozen. The runs have no spin. The electron leaves the slab. Our own classical correction turns the thin slab, with a hole in every cell, into a thick solid with one hole. It treats the hole as a charge in a layered dielectric (after Komsa and Pasquarello, Phys. Rev. Lett. 110, 095505, 2013), whose permittivity is the slab's own answer to a field in r²SCAN. With a hole the bands' fillings are held, with few or no empty bands, so VASP's warnings of too few bands and of their order are expected. The energy is minimised until a step gains under 3 meV, or for at most 16 steps (twice, if those still gain over 30), in PBEsol from the ground state's orbitals, and then in each other functional from the last one's. That aims at the state which grows out of the ground state, though where the hole pulls an empty level down, electrons can drift into it. Charges are Bader's, from critic2, and count the hole's own. They're only a rough guide to a shift, since a hole makes its atom's basin swell, and the border between two atoms of one element moves easily. So a species' gain of Bader electrons overstates what the hole draws from the slab, most of all where its atom is bonded to the surface. A bond here is a distance within about 0.4 Å of the sum of two covalent radii.", "scale": "The calculation gives only differences, so each functional is made to match one measured line of each element, which no shift depends on: Zn 2p3/2 at 1021.8 eV from the Fermi level in zinc (as given by the X-Ray Data Booklet), with HSE06 made to match r²SCAN on ZnMe2 gas instead; C 1s at 290.84 eV in CH4 gas (as given by Wang and Chong, 2025); Ga 2p3/2 at 1116.4 eV from the Fermi level in gallium (as given by the X-Ray Data Booklet), with HSE06 made to match r²SCAN on GaMe3 gas instead; O 1s at 539.9 eV in H2O gas (as given by Ozaki et al., 2016). ", "known_errors": "Our lab check was on OH, water and small molecules on oxides, half of them on TiO₂. r²SCAN missed 14 measured shifts between two lines of one element in one sample by 0.30 eV on average, or 11% of their mean size (HSE06 by 0.31 eV and PBEsol by 0.29 eV), and by 1.1 at most, and had the right sign in 14 of the 14 of 0.2 eV or more. It missed 4 distances between lines of unlike elements by 0.34 eV on average, or 0.16% (HSE06 by 0.26 eV and PBEsol by 0.53 eV), and by 0.5 at most. That met our own marks. It had no case like this one, with such a species on this sort of substrate, so these values' errors may be larger. The scale of Zn and Ga is set in a metallic crystal, and carries over to other materials less well. On such scales r²SCAN's binding energies of gases were off from measurements by -0.1 to +0.1 eV for Sn, -1.2 to -0.3 eV for Ti, -1.1 to -0.3 eV for Cr, +0.3 to +0.4 eV for Fe and +0.2 to +0.9 eV for Co (at most 0.3%), and no other element was tested. A distance between such a line and another element's has that error too, and shifts between like compounds should be surer. On the molecules by which we chose the PAW files, r²SCAN's shifts differed on average from those of all-electron PySCF, whose whole core relaxes, by 0.14 eV for Zn (6%; 3 molecules; 0.29 eV in the final-state part alone), 0.05 eV for C (1%; 10 molecules; 0.03 eV in the final-state part alone), 0.04 eV for Ga (2%; 4 molecules; 0.29 eV in the final-state part alone) and 0.03 eV for O (2%; 8 molecules; 0.05 eV in the final-state part alone). In tests on a few insulators and semiconductors, a line moved by 0.03 eV on average and 0.16 at most with the holes twice as far apart, at the same coverage (21 holes, in PBEsol); by 0.03 eV on average and 0.10 at most with a thicker slab (9 holes, in PBEsol); by 0.01 eV on average and 0.08 at most with a finer k-mesh (15 holes, in PBEsol); by 0.03 eV on average and 0.13 at most with a cutoff of 600 eV and exact projectors (9 holes, in r²SCAN). Between our thin slabs of one compound, the distance of the substrate's own lines from each other varies by up to about 0.4 eV (0.7 in SrTiO₃). No shift of a surface species from a free molecule was checked against measurements, and such a one also has the error of the face's vacuum level. The lines are for this coverage, and include the field of the species in the other cells. In three PBEsol tests outside metals, a quarter of the coverage moved a line by 0.14 to 0.37 eV, or 14 to 27% of the species' change to the vacuum level. A line also depends on its structure: bonds 0.02 Å shorter moved one molecule's Hf 4f by 0.22 eV.", "substrate": {"about": "Its own lines are of a hole on one atom near the clean slab's middle, which is only 4 Å under its outermost atoms, moved by their initial-state shifts to the mean of that element's atoms there.", "binding_energy_eV": {"Ga 2p3/2": {"r²SCAN": 1123.11, "HSE06": 1123.21, "PBEsol": 1122.89}, "O 1s": {"r²SCAN": 536.34, "HSE06": 536.29, "PBEsol": 536.42}}, "standard_deviation_of_those_atoms'_levels_in_r²SCAN_eV": {"Ga": 0.11, "O": 0.21}, "electronic_permittivity_in_the_slab's_middle_in_r²SCAN": 4.0, "change_of_the_vacuum_level_from_the_clean_face's_in_r²SCAN_eV": -0.86}, "lines": [{"line": "Zn 2p3/2", "atom": "Zn1", "which_is": "Zn in C2H5Zn, bonded to C, and to 2 O and Ga of the surface", "atoms_like_it_with_itself": 1, "bond_lengths_ang": {"C": [1.99], "surface O": [1.88, 1.95], "surface Ga": [2.64]}, "height_over_the_clean_face's_outermost_heavy_atom_ang": 0.9, "binding_energy_eV": {"r²SCAN": 1028.64, "HSE06": 1028.72, "PBEsol": 1028.5}, "shifts": [{"from": "free ZnEt2's Zn bonded to 2 C", "eV": {"r²SCAN": 0.22, "HSE06": 0.31, "PBEsol": 0.14}, "initial-state_part_in_r²SCAN_eV": 1.39, "final-state_part_in_r²SCAN_eV": -1.17}], "in_r²SCAN": {"bader_charge_without_and_with_the_hole_e": [1.08, 1.62], "species'_gain_of_bader_electrons_with_the_hole": 0.27, "correction_for_the_hole's_images_already_included_eV": 2.31}}, {"line": "C 1s", "atom": "C2", "which_is": "C in C2H5, bonded to 2 H and C, and to Ga of the surface", "atoms_like_it_with_itself": 1, "bond_lengths_ang": {"H": [1.09, 1.09], "C": [1.54], "surface Ga": [1.96]}, "height_over_the_clean_face's_outermost_heavy_atom_ang": 1.7, "binding_energy_eV": {"r²SCAN": 289.47, "HSE06": 289.48, "PBEsol": 289.57}, "shifts": [{"from": "free ZnEt2's C bonded to 2 H, C and Zn", "eV": {"r²SCAN": 0.01, "HSE06": 0.02, "PBEsol": -0.05}, "initial-state_part_in_r²SCAN_eV": 1.18, "final-state_part_in_r²SCAN_eV": -1.17}], "in_r²SCAN": {"bader_charge_without_and_with_the_hole_e": [-0.33, -1.18], "species'_gain_of_bader_electrons_with_the_hole": 0.41, "correction_for_the_hole's_images_already_included_eV": 2.4}}, {"line": "C 1s", "atom": "C3", "which_is": "C in C2H5Zn, bonded to 2 H, C and Zn", "atoms_like_it_with_itself": 1, "bond_lengths_ang": {"H": [1.1, 1.11], "C": [1.53], "Zn": [1.99]}, "height_over_the_clean_face's_outermost_heavy_atom_ang": 2.1, "binding_energy_eV": {"r²SCAN": 290.72, "HSE06": 290.77, "PBEsol": 290.79}, "shifts": [{"from": "free ZnEt2's C bonded to 2 H, C and Zn", "eV": {"r²SCAN": 1.26, "HSE06": 1.31, "PBEsol": 1.18}, "initial-state_part_in_r²SCAN_eV": 2.7, "final-state_part_in_r²SCAN_eV": -1.44}], "in_r²SCAN": {"bader_charge_without_and_with_the_hole_e": [-0.44, -1.21], "species'_gain_of_bader_electrons_with_the_hole": 0.32, "correction_for_the_hole's_images_already_included_eV": 2.42}}, {"line": "C 1s", "atom": "C4", "which_is": "C in C2H5, bonded to 3 H and C", "atoms_like_it_with_itself": 1, "bond_lengths_ang": {"H": [1.09, 1.09, 1.11], "C": [1.54]}, "height_over_the_clean_face's_outermost_heavy_atom_ang": 2.0, "binding_energy_eV": {"r²SCAN": 290.58, "HSE06": 290.61, "PBEsol": 290.55}, "shifts": [{"from": "free ZnEt2's C bonded to 3 H and C", "eV": {"r²SCAN": 0.22, "HSE06": 0.24, "PBEsol": 0.14}, "initial-state_part_in_r²SCAN_eV": 1.64, "final-state_part_in_r²SCAN_eV": -1.42}], "in_r²SCAN": {"bader_charge_without_and_with_the_hole_e": [0.02, -1.09], "species'_gain_of_bader_electrons_with_the_hole": 0.24, "correction_for_the_hole's_images_already_included_eV": 2.45}}, {"line": "C 1s", "atom": "C5", "which_is": "C in C2H5Zn, bonded to 3 H and C", "atoms_like_it_with_itself": 1, "bond_lengths_ang": {"H": [1.09, 1.09, 1.09], "C": [1.53]}, "height_over_the_clean_face's_outermost_heavy_atom_ang": 2.4, "binding_energy_eV": {"r²SCAN": 290.59, "HSE06": 290.61, "PBEsol": 290.55}, "shifts": [{"from": "free ZnEt2's C bonded to 3 H and C", "eV": {"r²SCAN": 0.22, "HSE06": 0.23, "PBEsol": 0.14}, "initial-state_part_in_r²SCAN_eV": 1.39, "final-state_part_in_r²SCAN_eV": -1.17}], "in_r²SCAN": {"bader_charge_without_and_with_the_hole_e": [-0.04, -1.1], "species'_gain_of_bader_electrons_with_the_hole": 0.2, "correction_for_the_hole's_images_already_included_eV": 2.52}}, {"line": "Ga 2p3/2", "atom": "Ga6", "which_is": "surface Ga bonded to 3 O, and to C of the species", "atoms_like_it_with_itself": 1, "bond_lengths_ang": {"O": [1.86, 1.9, 1.9], "species C": [1.96]}, "height_over_the_clean_face's_outermost_heavy_atom_ang": 0.1, "binding_energy_eV": {"r²SCAN": 1122.66, "HSE06": 1122.7, "PBEsol": 1122.52}, "shifts": [{"from": "the substrate's own line", "eV": {"r²SCAN": -0.45, "HSE06": -0.51, "PBEsol": -0.37}, "initial-state_part_in_r²SCAN_eV": -0.25, "final-state_part_in_r²SCAN_eV": -0.2}], "in_r²SCAN": {"bader_charge_without_and_with_the_hole_e": [1.67, 2.02], "correction_for_the_hole's_images_already_included_eV": 2.24}}, {"line": "O 1s", "atom": "O7", "which_is": "surface O bonded to 2 Ga, and to Zn of the species", "atoms_like_it_with_itself": 1, "bond_lengths_ang": {"Ga": [1.89, 1.9], "species Zn": [1.88]}, "height_over_the_clean_face's_outermost_heavy_atom_ang": -0.1, "binding_energy_eV": {"r²SCAN": 536.47, "HSE06": 536.43, "PBEsol": 536.58}, "shifts": [{"from": "the substrate's own line", "eV": {"r²SCAN": 0.13, "HSE06": 0.14, "PBEsol": 0.15}, "initial-state_part_in_r²SCAN_eV": 0.28, "final-state_part_in_r²SCAN_eV": -0.15}], "in_r²SCAN": {"bader_charge_without_and_with_the_hole_e": [-1.26, -0.78], "correction_for_the_hole's_images_already_included_eV": 2.22}}, {"line": "O 1s", "atom": "O8", "which_is": "surface O bonded to 2 Ga, and to Zn of the species", "atoms_like_it_with_itself": 1, "bond_lengths_ang": {"Ga": [1.86, 1.88], "species Zn": [1.95]}, "height_over_the_clean_face's_outermost_heavy_atom_ang": 0.4, "binding_energy_eV": {"r²SCAN": 537.29, "HSE06": 537.28, "PBEsol": 537.36}, "shifts": [{"from": "the substrate's own line", "eV": {"r²SCAN": 0.95, "HSE06": 0.99, "PBEsol": 0.94}, "initial-state_part_in_r²SCAN_eV": 1.06, "final-state_part_in_r²SCAN_eV": -0.11}], "in_r²SCAN": {"bader_charge_without_and_with_the_hole_e": [-1.26, -0.77], "correction_for_the_hole's_images_already_included_eV": 2.21}}, {"line": "Ga 2p3/2", "atom": "Ga9", "which_is": "surface Ga bonded to 3 O, and to Zn of the species", "atoms_like_it_with_itself": 1, "bond_lengths_ang": {"O": [1.76, 1.83, 1.89], "species Zn": [2.64]}, "height_over_the_clean_face's_outermost_heavy_atom_ang": -0.1, "binding_energy_eV": {"r²SCAN": 1123.26, "HSE06": 1123.37, "PBEsol": 1123.08}, "shifts": [{"from": "the substrate's own line", "eV": {"r²SCAN": 0.15, "HSE06": 0.15, "PBEsol": 0.19}, "initial-state_part_in_r²SCAN_eV": 0.4, "final-state_part_in_r²SCAN_eV": -0.25}], "in_r²SCAN": {"bader_charge_without_and_with_the_hole_e": [1.75, 2.04], "correction_for_the_hole's_images_already_included_eV": 2.23}}, {"line": "Ga 2p3/2", "atom": "Ga10", "which_is": "surface Ga bonded to 5 O", "atoms_like_it_with_itself": 1, "bond_lengths_ang": {"O": [1.83, 1.89, 1.94, 1.97, 2.14]}, "height_over_the_clean_face's_outermost_heavy_atom_ang": -1.7, "binding_energy_eV": {"r²SCAN": 1123.54, "HSE06": 1123.67, "PBEsol": 1123.3}, "shifts": [{"from": "the substrate's own line", "eV": {"r²SCAN": 0.43, "HSE06": 0.45, "PBEsol": 0.4}, "initial-state_part_in_r²SCAN_eV": 0.51, "final-state_part_in_r²SCAN_eV": -0.08}], "in_r²SCAN": {"bader_charge_without_and_with_the_hole_e": [1.92, 2.3], "correction_for_the_hole's_images_already_included_eV": 2.11}}], "agreement_of_the_functionals": {"shifts_whose_sign_they_agree_on": 9, "shifts_whose_sign_they_disagree_on": 0, "other_shifts_within_0.1_eV_of_zero_in_one_or_more": 1, "their_mean_span": "0.09 eV, or 21% of the shifts' mean size"}, "clean_face's_top_atoms'_binding_energies_in_r²SCAN_eV": ["O bonded to 2 Ga, 0.0 Å deep: 535.48", "Ga bonded to 3 O, 0.4 Å deep: 1123.61", "O bonded to 3 Ga, 0.0 Å deep: 536.66", "Ga bonded to 4 O, 0.4 Å deep: 1123.31", "Ga bonded to 6 O, 1.5 Å deep: 1123.10", "O bonded to 4 Ga, 1.7 Å deep: 536.50", "Ga bonded to 4 O, 1.5 Å deep: 1122.93", "O bonded to 3 Ga, 1.7 Å deep: 536.18"], "structure": {"about": "In Å, with z along the outward normal. The atoms with lines are numbered, and the rest of the species and the slab's nearest atoms follow.", "cell_ang": [[11.595, 0.0, 0.0], [-2.913, 11.854, 0.0], [0.0, 0.0, 22.0]], "atoms": ["Zn1 0.00 0.00 0.00", "C2 -3.49 -1.18 0.79", "C3 0.48 -1.58 1.11", "C4 -5.00 -1.22 1.05", "C5 1.98 -1.59 1.41", "Ga6 -3.09 -0.19 -0.86", "O7 -1.42 0.70 -1.00", "O8 1.40 1.26 -0.50", "Ga9 -0.10 -2.42 -1.06", "Ga10 -0.52 0.68 -2.67", "H 2.17 -2.11 2.36", "H 2.54 -2.11 0.64", "H 2.38 -0.58 1.51", "H -0.10 -1.10 1.92", "H 0.05 -2.59 1.14", "H -5.62 -1.05 0.14", "H -5.32 -2.15 1.54", "H -5.35 -0.38 1.66", "H -2.99 -0.70 1.65", "H -3.07 -2.18 0.69", "O -1.64 -3.25 -0.97", "O -1.59 0.69 -4.14", "O 1.39 -3.47 -1.07", "Ga 2.86 0.54 -1.41", "O -4.45 1.05 -1.12", "Ga 1.27 2.97 -1.27", "O -0.09 -1.21 -2.52", "O -3.08 -1.21 -2.46", "O -0.10 2.60 -2.55", "Ga 5.69 -2.60 -1.22", "O 1.10 0.82 -4.06", "O 4.07 -3.15 -0.93", "O 7.20 -3.56 -0.98", "O 4.52 0.77 -0.94", "O 5.81 -1.31 -2.52", "O 2.65 2.52 -2.53", "Ga -0.30 0.65 -5.56", "Ga -0.16 -2.26 -4.10", "Ga 5.64 0.64 -2.42", "Ga -2.83 -3.14 -2.37", "Ga -3.17 -0.28 -4.06", "Ga 2.89 -3.03 -2.35", "O -3.10 2.77 -2.76", "O 2.58 -1.00 -2.41"]}, "run_times": ["the ground state of a slab in VASP, in PBEsol and then r²SCAN and then HSE06, with its answer to a field (135 atoms): 4,097 s on 16 vCPUs (AMD EPYC).", "a core hole of a slab in VASP, in PBEsol and then r²SCAN and then HSE06, 10 runs (135 atoms): 1,365 to 5,082 s each on 16 vCPUs (AMD EPYC, Intel Xeon)."]}